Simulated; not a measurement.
{"formula": "MgInMoF6", "space_group": "P-31c", "property": "effective masses", "method": {"name": "r²SCAN+U without spin–orbit coupling or phonons, as the bare bands' conductivity masses, averaged over each edge's carriers at 300 K", "program": "The DFT code and BoltzTraP2 26.3.1", "known_error": "We have no test on magnets, whose masses depend strongly on the functional and the U."}, "notes": ["A carrier's mass is the harmonic mean over directions.", "The distance to the next band is the least at one k-point, among the states within 0.1 eV of the edge.", "A density-of-states mass is that of one band with both spins which would hold as many carriers.", "Spin–orbit coupling on its heavy atoms can change the masses markedly.", "The moments are held in their order, which a real crystal may have lost at 300 K. Another order, even of nearly the same energy, can halve or double a heavy mass.", "These masses can depend strongly on the U, and with the same U two codes differed by a quarter in one of our tests. Real carriers in such a crystal may hop as small polarons, which are left out.", "Coordinates of k are in the reciprocal axes of the conventional cell.", "The remaining notes are on the crystal's structure and ground state.", "The gap in r²SCAN+U may be too narrow, but a U on Mo or W can also open a gap in a crystal that is really a metal.", "r²SCAN+U can choose the wrong magnetic order, or give one to a crystal that really has none."], "caution": "The crystal's structure or ground state is in some doubt; see the notes after the results.", "values": {"electron_mass_mₑ": 0.99, "electron_masses_by_direction_mₑ": {"in the ab plane": 0.89, "along c": 1.3}, "electron_density_of_states_mass_mₑ": 1.4, "effective_density_of_conduction_states_at_300_K_per_cm3": 4.4e+19, "conduction_bottom_at": "M", "distance_to_the_next_conduction_band_of_its_spin_eV": 0.16, "distance_to_the_conduction_bottom_of_the_other_spin_eV": 0.17, "hole_mass_mₑ": 2.5, "hole_masses_by_direction_mₑ": {"in the ab plane": 2.8, "along c": 1.9}, "hole_density_of_states_mass_mₑ": 2.4, "effective_density_of_valence_states_at_300_K_per_cm3": 9.3e+19, "valence_top_at": "near k = (0.65, −0.33, 0.34)", "distance_to_the_next_valence_band_of_its_spin_eV": 0.12, "distance_to_the_valence_top_of_the_other_spin_eV": 0.42}, "structure": {"cell": {"a": 5.454, "c": 11.801}, "sites": [["Mg", "2c", "1/3", "2/3", 0.25], ["In", "2b", 0, 0, 0], ["Mo", "2d", "2/3", "1/3", 0.25], ["F", "12i", 0.0101, 0.3722, 0.1595]], "relaxed_in": "r²SCAN+U (U = 2.7 eV on Mo)", "starting_structure": "a calculated one from the Alexandria database"}, "ground_state": {"method": "r²SCAN+U", "program": "dft", "energy_above_hull_meV_per_atom": 72, "magnetic_order": "ferromagnetic", "kind_of_order_is_decided_in_this_method": false}, "notes_on_the_results": {"notes": ["The remaining notes are on the crystal's structure and ground state.", "The lowest calculated mixture of competing phases rests on the fitted energy of Mo, with which that metal's compounds are usually off by 0.1 eV for each of its atoms, and seldom by over 0.3. Alloys and other metal-rich compounds of Mo are left out in r²SCAN+U, and one of them might lower the mixture.", "The magnetic order is undecided, since the lowest states are too close to rank with confidence.", "The gap depends on the order: in r²SCAN+U and on the same k-points, another state, with opposed spins and no net moment, has a gap that is 0.20 eV wider."]}, "run_times": {"this_property": ["r²SCAN+U single point with band energies, 6 runs (18 atoms, 150 k-points, spin-polarised): from 10 s (bands at 1 k-point) to 62 s (bands at 320 k-points) on 16 vCPUs (AMD EPYC), summing to 3.3 min.", "BoltzTraP2, band interpolation and Boltzmann transport (18 atoms, 8 bands, 366 irreducible k-points): 5 s on 4 vCPUs (Intel Xeon).", "Together these used 53 vCPU-minutes."]}}